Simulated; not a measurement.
{"film": "amorphous InGaZnO₄ of low density (5.24 g/cm³)", "defect": "one added H", "method": "Plane-wave PAW DFT in VASP 6.6.1, with the potentials In_d, Ga_d_GW, Zn, O and H, at 450 eV, in a periodic amorphous cell of about 72 metal atoms, made self-consistent at the one k-point (¼, ¼, ¼). Each run begins with a rough one in PBEsol, which in a charged cell gives a BRMIX warning, as it starts from neutral atoms. Every run is a single point at a structure that r²SCAN relaxed in our DFT code, in a cell that a learned potential had quenched. A defect's structure is a minimum from a search about one site. It needn't be the lowest there, nor its charge the stable one. The cell has one defect for about 100 O, and a uniform background cancels any charge. Its O are matched to the perfect film's by the least movement, which also names any vacant site, and a distance from the defect is from the nearest of that site and its H. r²SCAN and LAK are meta-GGAs, and HSE06 is a screened hybrid. A shift is a core electron's binding energy, as XPS sees it, less its element's mean in the perfect cell. An initial-state shift has no hole, and is that of the depth of r²SCAN's 1s level, for the metals too. A shift with the hole comes from the cost in total energy of taking an electron from one atom's O 1s, In 3d, Ga 2p or Zn 2p shell and out of the cell, while the valence electrons relax, without spin, and the atoms and the other core electrons are held. That cost less the 1s level's depth is set against its mean over eight O, or two atoms of that metal, drawn at random from the perfect cell, and the difference is added to the initial-state shift. A defect's cell is aligned with the perfect one on the levels of the half of the atoms that lie furthest from the defect. The atoms described are any hydroxyl's O, the nearest metal to any H on metal and, where electrons are trapped, the nearby metal or pair of metals whose spheres gain most s electrons in r²SCAN. Beside an H, those must also match the metals that hold the electrons in our DFT code. If that leaves no O or no metal, the most changed one is added, which is that within 4 Å whose 1s level the defect moves most, up or down. In, Ga and Zn count as bonded to O within 2.65, 2.35 and 2.5 Å, and to H within 2.45, 2.2 and 2.25, and H to O within 1.3.", "film's_making": "The film is modelled by 8 cubic, periodic and stoichiometric cells of 168 atoms, with no surface and no hydrogen of their own. A learned potential cooled each from a melt, at 10 K/ps from 1,900 to 700 K, in a swollen box that it then released, which left it less dense, with wider voids. r²SCAN relaxed the cells to zero pressure, though a cube keeps a shear stress of about 1 GPa, and aged them: it put a vacancy (neutral, and +2) or a proton at each O, or a hydride beside each metal atom, relaxed, undid that and relaxed again, and kept any form that was over 0.04 eV lower with no O–O or metal–metal bond. A wider search can still find lower ones. A sputtered or ALD film isn't made so, and its structure may differ.", "known_errors": "An initial-state shift can have the wrong sign beside a defect: in our first 450 or so defects, r²SCAN's hole added 0.4 to 1.0 eV at a hydroxyl, and took 0.3 to 1.0 eV from a metal with trapped electrons, 0.2 ± 0.1 from a hydride's metal and 0.1 ± 0.2 from an O beside a vacancy. Beside a charged defect that was alone, with no free carriers, the shifts would be roughly 0.2 eV higher for each positive charge and lower for each negative one, which can be 100% of them, and that isn't added. The few drawn atoms leave the zero of the shifts with a hole unsure by about 0.04 eV, or 8% of a shift of 0.5 eV. In five defects' cells, a cutoff of 600 eV or four k-points moved r²SCAN's shifts by at most 0.01 eV, or 2% of their mean size. Between gases, such shifts were within about 5% of those of PySCF with all electrons, though each metal had only two or three gases. No larger cell was tried, and no second code has repeated a film.", "lab_check": "Against hydroxyls' measured O 1s shifts in eight crystalline hydroxides and oxyhydroxides, r²SCAN's were 14% (0.16 eV) off on average, mostly too small, which passes our bar of 25%. LAK's and HSE06's were 12% off. In amorphous InGaZnO₄, ZnGa₂O₄ and ZnAl₂O₄, seven separations of O 1s from a metal's line, less the same in that metal's own oxide, were 92% (0.23 eV) off in r²SCAN, which misses that bar, though the sources themselves scatter by 0.1 to 0.3 eV. The shifts of metal–metal bonds in GaSe and InSe had the right sign and were 33% too small, but are too few for a test. No shift at a vacancy or a hydride was checked.", "series": "XPS shifts: added H atoms in amorphous InGaZnO₄ of low density (5.24 g/cm³)", "cell": {"name": "cell 1, site 128", "atoms_with_no_defect": "In24 Ga24 Zn24 O96", "side_Å": 13.43, "film's_density_g/cm³": 5.24}, "charge": "−1", "hydrogen_is": "H on metal", "atoms_within_4_Å_of_the_defect_or_described_below,_by_their_numbers_in_this_cell,_xyz_in_Å": "H 168: 0.00 0.00 0.00; Zn 55: 1.26 0.08 -1.00; Zn 61: -1.48 -0.55 -0.69; O 152: -2.47 0.32 0.84; O 128: 2.55 0.55 0.57; O 89: -0.90 -2.47 -0.65; O 153: 0.67 2.78 0.21; O 139: 0.91 1.34 -2.39; O 84: -1.93 0.86 -1.98; Ga 46: 1.69 1.96 1.51; O 83: 2.09 -1.58 -1.53; In 16: -0.59 2.57 -1.64; O 104: -0.74 -2.08 2.21; Zn 50: 1.09 -2.89 -0.52; Zn 70: 2.62 -1.02 1.74; O 126: 0.52 1.84 2.91; In 22: -2.32 -0.79 2.58; Ga 26: -2.82 2.10 0.98; O 92: 1.89 -2.81 1.38; O 129: -1.92 3.32 -0.11", "about_this_form": ["This form came from a search for H on metal, which usually isn't the lowest at this charge: in r²SCAN a hydroxyl beside a metal–metal bond is often lower.", "The film doesn't go back once this defect is undone, so its changes include a lasting rearrangement."], "atoms": [{"line": "O 1s of atom 128", "is": "the most changed O within 4 Å", "neighbours_(and_how_many_O_each_metal_has)": "Ga at 1.90 Å (4 O), Zn at 1.96 Å (4 O), Zn at 2.08 Å (3 O), In at 2.23 Å (5 O)", "from_the_defect_Å": 2.67, "in_the_perfect_film": "Ga at 1.82 Å (4 O), Zn at 1.87 Å (4 O), Zn at 1.88 Å (4 O)", "moved_from_there_Å": 0.54, "initial-state_shift_in_r²SCAN_eV": 0.36, "of_which_the_change_from_the_perfect_film_eV": 0.77, "shift_with_the_hole_eV": {"r²SCAN": 0.28, "LAK": 0.29, "HSE06": 0.29}}, {"line": "Zn 2p of atom 55", "is": "the nearest metal to an H on metal", "neighbours": "O at 1.91, 1.93 and 2.08 Å; H at 1.61 Å; nearest metal Zn at 2.83 Å", "from_the_defect_Å": 1.61, "in_the_perfect_film": "O at 1.86, 1.87, 1.96 and 2.39 Å; nearest metal Ga at 2.71 Å", "moved_from_there_Å": 0.67, "initial-state_shift_in_r²SCAN_eV": -0.08, "of_which_the_change_from_the_perfect_film_eV": -0.01, "shift_with_the_hole_eV": {"r²SCAN": -0.39, "LAK": -0.4, "HSE06": -0.47}}], "other_atoms_within_4_Å": {"columns": "the atom (and its neighbours), its distance from the defect in Å, its initial-state shift in r²SCAN, and the change in that from the perfect film, in eV", "rows": ["Zn 61 (3 O and 1 H, was 4 O) 1.72 0.00 0.08", "O 152 (InGaZn) 2.63 -0.36 -0.27", "O 89 (In2Zn2) 2.70 -0.33 -0.29", "O 153 (InGa2) 2.86 -0.47 0.11", "O 139 (InGaZn) 2.89 -0.57 -0.41", "O 84 (In2Zn) 2.89 -0.68 -0.42", "Ga 46 (4 O) 2.99 -0.23 0.51", "O 83 (GaZn2) 3.04 -0.40 -0.04", "In 16 (6 O) 3.11 -0.37 -0.14", "O 104 (In2Ga) 3.12 -0.72 -0.10", "Zn 50 (4 O) 3.14 -0.38 -0.07", "Zn 70 (4 O) 3.31 -0.11 0.34", "O 126 (In2Ga) 3.48 -0.32 0.12", "In 22 (5 O) 3.56 -0.75 -0.18", "Ga 26 (4 O) 3.65 -0.16 -0.20", "O 92 (GaZn3) 3.66 0.35 0.08", "O 129 (In2Ga, was In2Ga2) 3.84 -0.19 -0.39"]}, "initial-state_shifts_in_r²SCAN_of_the_cell's_96_O": {"mean_change_from_the_perfect_film_of_the_11_within_4_Å_eV": -0.08, "greatest_eV": {"here": 0.58, "at_the_same_sites_in_the_perfect_film": 0.74}, "number_over_+0.8_eV": {"here": 0, "at_the_same_sites_in_the_perfect_film": 0}}, "rough_addition_to_the_shifts_beside_the_defect_if_it_were_alone,_with_no_background_or_free_carriers,_as_a_point_charge_in_the_film's_calculated_static_permittivity_eV": -0.25, "mean_seconds_for_one_hole_on_16_vCPUs,_with_the_last_two_starting_from_r²SCAN's_orbitals": {"the start in PBEsol": 276, "r²SCAN": 499, "LAK": 579, "HSE06": 2632}, "run_times": ["r²SCAN ground state, with core levels and field gradients, in VASP, 2 runs (168 to 169 atoms): 797 to 1,159 s each on 16 vCPUs (AMD EPYC).", "single points with a core hole in r²SCAN, then LAK, then HSE06, in VASP, 2 runs (169 atoms): 3,346 to 4,629 s each on 16 vCPUs (AMD EPYC).", "LAK ground state, with core levels and field gradients, in VASP (169 atoms): 1,203 s on 16 vCPUs (Intel Xeon).", "HSE06 ground state, with core levels and field gradients, in VASP (169 atoms): 3,745 s on 16 vCPUs (AMD EPYC)."]}